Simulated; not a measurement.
{"formula": "ZrNiAl", "space_group": "P-62m", "property": "surface energy and work function", "of": {"face": "(1 1 -2 1)", "terminations": ["NiAl, with Zr at 0.45 Å beneath it as cut", "2 Ni, with 2 Zr at 0.22 Å beneath it as cut"]}, "method": {"name": "r²SCAN on a slab", "program": "dft", "known_error": "In our r²SCAN tests, work functions were 0.2 eV too low on average and up to 0.7 (37 faces of 16 crystals), and five elements' mean surface energies within 21% of measurement; compounds' are untested."}, "notes": ["The slab has no spin, so any moment that Ni would take up at the face is left out.", "The surface stress is rough: in our test on one face of a metal, it went from 0.8 to 1.9 N/m with the mesh and the thickness.", "The slab's two sides differ, so its energy and stress are their means, and any pair of numbers is in the order of the terminations.", "The slab is bare and stoichiometric. A learned potential (PET-OMat) chose its cut and starting positions, from which r²SCAN relaxed it, with its middle held. A reconstruction may have been missed, and no other thickness was tried."], "values": {"mean_surface_energy_J_per_m2": 1.98, "work_function_eV": [4.39, 4.02], "mean_tensile_surface_stress_averaged_over_directions_N_per_m": 1.8, "outer_atoms_move_out_from_slab_middle_A": [{"Al": -0.07, "Ni": -0.18}, {"Ni": -0.22}]}, "structure": {"cell": {"a": 6.882, "c": 3.475}, "sites": [["Zr", "3f", 0.4093, 0, 0], ["Ni", "1a", 0, 0, 0], ["Ni", "2d", "1/3", "2/3", 0.5], ["Al", "3g", 0.7521, 0, 0.5]], "relaxed_in": "r²SCAN", "starting_structure": "a calculated one from the Materials Project", "slab": {"atoms": 45, "thickness_A": 12.2, "surface_cell": {"a": 7.71, "b": 7.71, "gamma": 101.3}}}, "ground_state": {"method": "r²SCAN", "program": "dft", "energy_above_hull_meV_per_atom": 0, "magnetic_order": "none"}, "notes_on_the_results": {"notes": ["The cut breaks 15.4 Zr–Al (2.93 to 3.01 Å), 12.0 Zr–Ni (2.71 to 2.82 Å), 12.0 Zr–Zr (3.48 to 3.61 Å), 8.6 Ni–Al (2.44 to 2.64 Å) and 3.4 Al–Al (2.95 Å) bonds per nm², for the two new faces together."]}, "run_times": {"this_property": ["The learned potential PET-OMat, first guess at the structure, which DFT may not use (9 atoms): 9 s on 4 vCPUs (AMD EPYC).", "The learned potential PET-OMat, screening and relaxations of candidate slabs, 3 runs (at most 112 atoms): from 31 s (1 face) to 3.9 min (10 faces) on 16 vCPUs, summing to 6.2 min.", "r²SCAN relaxation in a fixed cell, 3 runs (cell with vacuum, 5 steps): from 34 s (27 atoms, 36 k-points) to 68 s (45 atoms, 25 k-points) on 16 vCPUs (AMD EPYC), summing to 2.5 min.", "r²SCAN single point, 3 runs (cell with vacuum): from 25 s (27 atoms, 64 k-points) to 73 s (27 atoms, 128 k-points) on 16 vCPUs (AMD EPYC), summing to 2.5 min.", "r²SCAN single point, 3 runs (9 atoms): from 32 s (1,216 k-points) to 1.7 min (1,408 k-points) on 4 vCPUs, summing to 3.7 min.", "Together these used 3.3 vCPU-hours.", "These runs were for 3 cuts of its faces together."]}}